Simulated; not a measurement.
{"formula": "P2TeO6F2", "space_group": "P-3", "property": "spin–orbit splittings at the band edges", "method": {"name": "r²SCAN with spin–orbit coupling", "program": "dft", "known_error": "In our tests on 11 semiconductors with no atom heavier than tellurium, r²SCAN's split-off energies were typically 5% under the measured ones (in Carrier and Wei, arXiv:cond-mat/0403409), while its gaps are usually too narrow, and its spin splittings have had only one test against measurement (Sakano et al., arXiv:1205.3005)."}, "notes": ["The bands, and so the gap, were made self-consistent with spin–orbit coupling, with no atom moved.", "The crystal has an inversion, which with time reversal keeps every level twofold, so no band's spins are split.", "The remaining notes are on the crystal's structure and ground state.", "The gap in r²SCAN+rVV10 is typically 20 to 30% too narrow, by our tests.", "With spin–orbit coupling a gap in r²SCAN+rVV10 is usually too narrow, so it needn't be nearer the real one than the gap without."], "structure": {"cell": {"a": 5.115, "c": 6.821}, "sites": [["P", "2d", "1/3", "2/3", 0.2451], ["Te", "1a", 0, 0, 0], ["O", "6g", 0.0611, 0.3679, 0.1848], ["F", "2d", "1/3", "2/3", 0.4712]], "relaxed_in": "r²SCAN+rVV10", "starting_structure": "a calculated one from the Alexandria database"}, "values": {"r²SCAN_gap_without_the_coupling_eV": 4.26, "r²SCAN_gap_with_the_coupling_eV": 3.89, "valence_top_at": "A", "conduction_bottom_at": "A", "valence_spin_splitting_meV": 0, "valence_spin_splitting_coefficient_α_eV_Å": 0, "conduction_split_off_energy_eV": 0.79, "conduction_spin_splitting_meV": 0, "conduction_spin_splitting_coefficient_α_eV_Å": 0}, "ground_state": {"method": "r²SCAN+rVV10", "program": "dft", "energy_above_hull_meV_per_atom": 24, "magnetic_order": "none"}, "notes_on_the_results": {"notes": ["Without the coupling, the conduction edge at A has three levels within 286 meV. With it, the second pair of levels there lies 711 meV higher than the first, and the third 937 meV higher. That fits one threefold level which the crystal field has split, with a split-off energy of 788 meV, though the levels' orbitals weren't examined.", "Without the coupling, the valence edge isn't a threefold level that lies clear of the other bands, so it gets no split-off energy."]}, "run_times": {"this_property": ["r²SCAN single point, 2 runs (11 atoms): 6 s (72 k-points) and 10 s (288 k-points) on 4 vCPUs (AMD EPYC).", "r²SCAN single point with band energies, 2 runs (11 atoms, 72 k-points): 6 s (bands at 4 k-points) and 8 s (bands at 68 k-points) on 4 vCPUs.", "r²SCAN+SOC single point with band energies (11 atoms, 72 k-points, with a search for the band edges over many further k-points): 7 s on 16 vCPUs (AMD EPYC).", "Together these used 3.9 vCPU-minutes."]}}